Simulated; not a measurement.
{"formula": "C21H14NOP", "space_group": "P2_1", "property": "band gap", "method": {"name": "HSE06, without phonons or spin–orbit coupling, but for the values that name the coupling", "program": "dft", "known_error": ""}, "caution": "The crystal's structure or ground state is in some doubt; see the notes after the results.", "values": {"band_gap_eV": 3.06, "gap_type": "direct", "valence_top_at": "Γ", "conduction_bottom_at": "Γ", "least_direct_gap_eV": 3.06, "band_gap_with_spin_orbit_eV": 3.06}, "structure": {"cell": {"a": 11.565, "b": 6.363, "c": 11.796, "beta": 115.49}, "sites": [["C", "2a", 0.0035, -0.0252, 0.2909], ["C", "2a", 0.0101, 0.3316, 0.3645], ["C", "2a", 0.063, 0.1712, 0.3213], ["C", "2a", 0.1034, 0.7962, 0.6244], ["C", "2a", 0.11, 0.4407, 0.6989], ["C", "2a", 0.1254, 0.0506, 0.9421], ["C", "2a", 0.1269, 0.1778, 0.0394], ["C", "2a", 0.1635, 0.6018, 0.657], ["C", "2a", 0.1867, 0.8564, 0.9672], ["C", "2a", 0.1933, 0.1086, 0.1619], ["C", "2a", 0.2522, 0.7861, 0.0903], ["C", "2a", 0.2578, 0.9141, 0.1881], ["C", "2a", 0.3165, 1.012, 0.4005], ["C", "2a", 0.3264, 0.8667, 0.3213], ["C", "2a", 0.3592, 0.1747, 0.6048], ["C", "2a", 0.3685, 1, 0.5363], ["C", "2a", 0.4061, 0.1678, 0.7341], ["C", "2a", 0.4267, 0.8161, 0.6024], ["C", "2a", 0.4829, 0.4816, 0.0683], ["C", "2a", 0.4642, 0.9834, 0.7983], ["C", "2a", 0.4746, 0.8073, 0.7317], ["H", "2a", 0.0471, 0.8499, 0.2599], ["H", "2a", 0.0583, 0.4825, 0.3892], ["H", "2a", 0.0743, 0.1015, 0.8457], ["H", "2a", 0.0767, 0.3273, 0.0188], ["H", "2a", 0.1448, 0.9202, 0.5905], ["H", "2a", 0.1576, 0.2894, 0.7237], ["H", "2a", 0.1838, 0.7591, 0.8907], ["H", "2a", 0.2526, 0.5763, 0.6498], ["H", "2a", 0.2976, 0.6332, 0.1106], ["H", "2a", 0.316, 0.3183, 0.5549], ["H", "2a", 0.3782, 0.7201, 0.351], ["H", "2a", 0.4002, 0.3028, 0.7873], ["H", "2a", 0.4328, 0.6783, 0.5511], ["H", "2a", 0.4811, 0.1653, 0.2175], ["P", "2a", 0.2106, 0.2216, 0.3086], ["O", "2a", 0.2524, 0.4441, 0.3385], ["N", "2a", 0.4361, 0.4888, 0.9598]], "relaxed_in": "r²SCAN+rVV10", "starting_structure": "a measured one from the Crystallography Open Database"}, "ground_state": {"method": "r²SCAN+rVV10", "program": "dft", "energy_above_hull_meV_per_atom": 221, "band_gap_eV": 2.43, "magnetic_order": "none"}, "notes_on_the_results": {"notes": ["Spin–orbit coupling doesn't change the gap in r²SCAN on this structure, and so is taken not to change HSE06's.", "The remaining notes are on the crystal's structure and ground state.", "The crystal's relaxation moved far from the starting structure.", "Its volume ends 8% smaller than in the measured structure from which it began. The calculation leaves out thermal and zero-point expansion."]}, "run_times": {"this_property": ["HSE06 single point with band energies (76 atoms, 12 k-points, bands at 4 k-points): 52 s on 32 vCPUs (Intel Xeon).", "r²SCAN single point, 2 runs (76 atoms): 14 s (12 k-points) and 41 s (54 k-points) on 16 vCPUs (Intel Xeon).", "r²SCAN single point with band energies, 2 runs (76 atoms, 12 k-points): 23 s (bands at 5 k-points) and 55 s (bands at 46 k-points) on 16 vCPUs (Intel Xeon).", "r²SCAN+SOC single point with band energies (76 atoms, 12 k-points, with a search for the band edges over many further k-points): 4.8 min on 16 vCPUs (Intel Xeon).", "Together these used 2.3 vCPU-hours.", "Of these, the runs added for a study of the band edges with spin–orbit coupling (methods run: r²SCAN, r²SCAN+SOC) used 1.9 vCPU-hours.", "A calculation may also rest on runs that weren't added for it."]}}